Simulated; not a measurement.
{"formula": "KCrBrCl2", "space_group": "P4/mmm", "property": "relaxed structure and formation energy", "method": {"name": "r²SCAN+U+rVV10 (U = 1 eV on Cr)", "program": "dft", "known_error": "On oxides and halides with a U in our tests, it missed measured formation enthalpies by 0.03 eV per atom and volumes by 2% on average. Its competing phases and elements may have used any of our builds. Put on one zero, their energies agreed within 0.13 meV per atom in nine of ten, but about one magnetic run in fifty ended in another state."}, "notes": ["A learned potential took the relaxation's first steps, and DFT finished it. No distortion of lower symmetry was looked for, except any that an order of spins or orbitals brings, so the crystal may be unstable against one.", "The hull is built from a list of measured and predicted phases of these elements, in the same method. Most of those were relaxed by a learned potential and then loosely by DFT, which in a few left the potential's cell as it was.", "The energies of the metals with a U, and of O₂, F₂ and Cl₂, each have a shift that is fitted to measured formation enthalpies.", "The states at the Fermi level are averaged over about 0.1 eV.", "The formation energy is relative to bcc K, Cr's fitted energy, solid Br₂ and Cl₂'s fitted energy.", "Our list of phases has no other structure of this formula, so none was compared.", "r²SCAN+U+rVV10 can choose the wrong magnetic order, or give one to a crystal that really has none."], "caution": "Some of these results are doubtful; see the notes after them.", "structure": {"cell": {"a": 4.894, "c": 5.289}, "sites": [["K", "1a", 0, 0, 0], ["Cr", "1d", 0.5, 0.5, 0.5], ["Br", "1c", 0.5, 0.5, 0], ["Cl", "2e", 0, 0.5, 0.5]], "relaxed_in": "r²SCAN+U+rVV10 (U = 1 eV on Cr)", "before_relaxation": {"source": "a calculated one from the Alexandria database", "space_group": "P4/mmm", "cell": {"a": 4.95, "c": 5.338}, "sites": [["K", "1a", 0, 0, 0], ["Cr", "1d", 0.5, 0.5, 0.5], ["Br", "1c", 0.5, 0.5, 0], ["Cl", "2e", 0, 0.5, 0.5]]}}, "values": {"formation_energy_eV_per_atom": -1.586, "energy_above_hull_meV_per_atom": 38, "band_gap_eV": 0.0, "states_at_fermi_level_per_eV_per_atom": 0.16, "unenhanced_sommerfeld_coefficient_mJ_per_K2_per_mol_of_atoms": 0.38, "density_g_per_cm3": 3.17, "volume_Å3_per_atom": 25.34, "magnetic_order": "ferromagnetic", "kind_of_order_is_decided_in_this_method": true, "net_moment_μB_per_formula_unit": 4.0, "dimensions_of_bonding": 3, "is_polar": false, "nearest_neighbours_Å": {"Cr–Cl": 2.45, "Cr–Br": 2.64, "K–Br": 3.46}, "neighbours": {"K": "4 Br at 3.46 Å and 8 Cl at 3.60 Å [KBr₄Cl₈ cuboctahedron]", "Cr": "4 Cl at 2.45 Å and 2 Br at 2.64 Å [CrCl₄Br₂ octahedron]", "Br": "2 Cr at 2.64 Å (180° apart) and 4 K at 3.46 Å", "Cl": "2 Cr at 2.45 Å (180° apart) and 4 K at 3.60 Å"}, "lowest_mixture_of_other_formulas": [{"formula": "KCrCl3", "space_group": "P2_1/c", "share_of_atoms": 0.667, "formation_energy_eV_per_atom": -1.746, "structure_is_from": "our own calculations"}, {"formula": "KCrBr3", "space_group": "Pnma", "share_of_atoms": 0.333, "formation_energy_eV_per_atom": -1.38, "structure_is_by_analogy": true}], "energy_above_that_mixture_meV_per_atom": 38}, "notes_on_the_results": {"notes": ["Through its 2 Br and 4 Cl, Cr shares corners with 6 Cr (Cr–Cl/Br–Cr 180°). That count leaves out K.", "The Cr ions lie on a symmetry axis and, by a rough count from the net moment, may have their d level partly filled, and no run started from a Jahn–Teller distortion that alternates from ion to ion. So r²SCAN+U+rVV10 could have missed a gap that needs such a distortion, or an order of the orbitals or charges.", "Occupations of the d shells' natural orbitals, out of 1 for each spin, with U = 1 eV on Cr: Cr, majority 0.99 × 3, 0.74, 0.57 and minority 0.13, 0.11, 0.05, 0.04 × 2.", "The electrons with a U may settle in several states, and this is the lowest that a search found in this cell.", "The crystal comes out as a metal with its U, which suits insulators: a U favours moments, and an order of charges or orbitals that would open a gap can be missed."]}, "run_times": {"relaxation_and_ground_state": ["The learned potential PET-OMat, first guess at the structure, which DFT may not use (5 atoms): 7 s on 4 vCPUs (AMD EPYC).", "r²SCAN+U+rVV10 single point, 14 runs (spin-polarised): from 8 s (5 atoms, 36 k-points, light settings) to 25 s (5 atoms, 686 k-points) on 4 vCPUs, summing to 3.4 min.", "r²SCAN+U+rVV10 single point, 3 runs (spin-polarised): from 8 s (20 atoms, 48 k-points, light settings) to 19 s (20 atoms, 196 k-points) on 16 vCPUs, summing to 44 s.", "r²SCAN+U+rVV10 search for the lowest filling of the orbitals, 2 runs (5 atoms, 3×3×3 k-mesh, spin-polarised, light settings): 9 to 43 s each on 4 vCPUs (Intel Xeon).", "r²SCAN+U+rVV10 relaxation, 8 runs (spin-polarised): from 8 s (5 atoms, 288 k-points, 4 steps) to 48 s (20 atoms, 196 k-points, 4 steps) on 16 vCPUs, summing to 2.8 min.", "r²SCAN+U+rVV10 single point (5 atoms, 36 k-points, spin-polarised, light settings): 11 s on 4 vCPUs (Intel Xeon).", "r²SCAN+U+rVV10 single point with band energies (5 atoms, 686 k-points, bands at 174 k-points, spin-polarised): 16 s on 16 vCPUs (Intel Xeon).", "r²SCAN+U+rVV10 single point with band energies (5 atoms, 686 k-points, bands at 34 k-points, spin-polarised): 26 s on 4 vCPUs (Intel Xeon).", "Together these used 81 vCPU-minutes."]}}